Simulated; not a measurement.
{"property": "core-level binding energies and their shifts (XPS)", "surface": "bare bixbyite In₂O₃(111)", "species": "XeF2 (xenon difluoride), after a reaction on the surface. It is split into FXe (bonded to the surface's O) and F (bonded to the surface's In). Within the adsorbate 1 Xe–F bond opened.", "structure_from": "r²SCAN+rVV10 in our DFT code relaxed it, after a search with a learned potential. That search was for the whole adsorbate and met this product on the way, so other products may lie lower, and the barrier to it wasn't calculated. In that functional it lies at -2.16 eV from the clean slab and the free adsorbate.", "series": ["Core levels of the products of the adsorption of fluorinating gases on bare bixbyite In₂O₃(111), changing the gas", "Core levels of the products of the adsorption of XeF2 on bare oxides, changing the oxide", "Core levels of the products of the adsorption of XeF2 on bixbyite In₂O₃(111), changing how the surface is ended"], "slab": "The slab was cut from the bulk crystal, with 3 trilayers, of which the lowest is held. Its back is bare and relaxed. Here its cell has 72 O, 48 In, Xe and 2 F in all, on 1.78 nm², which makes 0.56 of the added species per nm².", "definition": "A binding energy is the energy that takes one electron out of that atom's core shell, with the other electrons relaxed and the nuclei held, as in the main line of an X-ray photoelectron spectrum (XPS). It counts from the clean face's vacuum level, with the substrate's own lines held where they are on the clean face, as spectra are aligned in practice. A measured spectrum counts from the sample's Fermi level, and so lies several eV lower, so it's the distances between the lines here, the substrate's included, that compare with one. A shift is this line less the other, so that a positive one is a higher binding energy. Its initial-state part is the change in the depth of the shell's Kohn–Sham level without a hole, and its final-state part is the rest, which is negative where the hole is better screened. Satellites, multiplets and vibrations are left out.", "method": "Plane-wave PAW DFT in VASP 6.6.1, in r²SCAN, HSE06 and PBEsol, all on that one structure, with a cutoff of 450 eV, real-space projectors, Gaussian smearing of 0.05 eV, the Γ point, and the Coulomb kernel cut off across the vacuum. The PAW files are O, In_d, Xe_GW and F. Each energy is the difference of two self-consistent total energies, with and without the hole (ΔSCF). The hole is spherical and has no spin, and the rest of the core is frozen. The runs have no spin. The electron leaves the slab. Our own classical correction turns the thin slab, with a hole in every cell, into a thick solid with one hole. It treats the hole as a charge in a layered dielectric (after Komsa and Pasquarello, Phys. Rev. Lett. 110, 095505, 2013), whose permittivity is the slab's own answer to a field in r²SCAN. With a hole the bands' fillings are held, with few or no empty bands, so VASP's warnings of too few bands and of their order are expected. The energy is minimised until a step gains under 3 meV, or for at most 16 steps (twice, if those still gain over 30), in PBEsol from the ground state's orbitals, and then in each other functional from the last one's. That aims at the state which grows out of the ground state, though where the hole pulls an empty level down, electrons can drift into it. Charges are Bader's, from critic2, and count the hole's own. They're only a rough guide to a shift, since a hole makes its atom's basin swell, and the border between two atoms of one element moves easily. So a species' gain of Bader electrons overstates what the hole draws from the slab, most of all where its atom is bonded to the surface. A bond here is a distance within about 0.4 Å of the sum of two covalent radii.", "scale": "The calculation gives only differences, so each functional is made to match one measured line of each element, which no shift depends on: Xe 3d5/2 at 676.7 eV in Xe gas (as given by Schippers et al., 2014); F 1s at 694.31 eV in HF gas (as given by Beach, 1985); In 3d5/2 at 443.9 eV from the Fermi level in indium (as given by the X-Ray Data Booklet), with HSE06 made to match r²SCAN on InMe3 gas instead; O 1s at 539.9 eV in H2O gas (as given by Ozaki et al., 2016). ", "known_errors": "Our lab check was on OH, water and small molecules on oxides, half of them on TiO₂. r²SCAN missed 14 measured shifts between two lines of one element in one sample by 0.30 eV on average, or 11% of their mean size (HSE06 by 0.31 eV and PBEsol by 0.29 eV), and by 1.1 at most, and had the right sign in 14 of the 14 of 0.2 eV or more. It missed 4 distances between lines of unlike elements by 0.34 eV on average, or 0.16% (HSE06 by 0.26 eV and PBEsol by 0.53 eV), and by 0.5 at most. That met our own marks. It had no case like this one, with such a species on this sort of substrate, so these values' errors may be larger. The scale of In is set in a metallic crystal, and carries over to other materials less well. On such scales r²SCAN's binding energies of gases were off from measurements by -0.1 to +0.1 eV for Sn, -1.2 to -0.3 eV for Ti, -1.1 to -0.3 eV for Cr, +0.3 to +0.4 eV for Fe and +0.2 to +0.9 eV for Co (at most 0.3%), and no other element was tested. A distance between such a line and another element's has that error too, and shifts between like compounds should be surer. On the molecules by which we chose the PAW files, r²SCAN's shifts differed on average from those of all-electron PySCF, whose whole core relaxes, by 0.04 eV for Xe (1%; 2 molecules; 0.05 eV in the final-state part alone), 0.03 eV for F (3%; 8 molecules; 0.01 eV in the final-state part alone), 0.04 eV for In (2%; 3 molecules; 0.08 eV in the final-state part alone) and 0.03 eV for O (2%; 8 molecules; 0.05 eV in the final-state part alone). In tests on a few insulators and semiconductors, a line moved by 0.03 eV on average and 0.16 at most with the holes twice as far apart, at the same coverage (21 holes, in PBEsol); by 0.03 eV on average and 0.10 at most with a thicker slab (9 holes, in PBEsol); by 0.01 eV on average and 0.08 at most with a finer k-mesh (15 holes, in PBEsol); by 0.03 eV on average and 0.13 at most with a cutoff of 600 eV and exact projectors (9 holes, in r²SCAN). Between our thin slabs of one compound, the distance of the substrate's own lines from each other varies by up to about 0.4 eV (0.7 in SrTiO₃). No shift of a surface species from a free molecule was checked against measurements, and such a one also has the error of the face's vacuum level. The lines are for this coverage, and include the field of the species in the other cells. In three PBEsol tests outside metals, a quarter of the coverage moved a line by 0.14 to 0.37 eV, or 14 to 27% of the species' change to the vacuum level. A line also depends on its structure: bonds 0.02 Å shorter moved one molecule's Hf 4f by 0.22 eV.", "substrate": {"about": "Its own lines are of a hole on one atom near the clean slab's middle, which is only 4 Å under its outermost atoms, moved by their initial-state shifts to the mean of that element's atoms there.", "binding_energy_eV": {"In 3d5/2": {"r²SCAN": 449.37, "HSE06": 449.38, "PBEsol": 449.3}, "O 1s": {"r²SCAN": 534.94, "HSE06": 534.9, "PBEsol": 535.11}}, "standard_deviation_of_those_atoms'_levels_in_r²SCAN_eV": {"In": 0.1, "O": 0.14}, "electronic_permittivity_in_the_slab's_middle_in_r²SCAN": 4.5, "change_of_the_vacuum_level_from_the_clean_face's_in_r²SCAN_eV": 0.34}, "lines": [{"line": "Xe 3d5/2", "atom": "Xe1", "which_is": "Xe in FXe, bonded to F, and to O of the surface", "atoms_like_it_with_itself": 1, "bond_lengths_ang": {"F": [2.02], "surface O": [2.1]}, "height_over_the_clean_face's_outermost_heavy_atom_ang": 2.2, "binding_energy_eV": {"r²SCAN": null, "HSE06": null, "PBEsol": null}}, {"line": "F 1s", "atom": "F2", "which_is": "F, bonded to 2 In of the surface", "atoms_like_it_with_itself": 1, "bond_lengths_ang": {"surface In": [2.21, 2.33]}, "height_over_the_clean_face's_outermost_heavy_atom_ang": 0.3, "binding_energy_eV": {"r²SCAN": 688.65, "HSE06": 688.53, "PBEsol": 688.61}, "shifts": [{"from": "free XeF2's F bonded to Xe", "eV": {"r²SCAN": -2.7, "HSE06": -2.69, "PBEsol": -2.85}, "initial-state_part_in_r²SCAN_eV": -1.38, "final-state_part_in_r²SCAN_eV": -1.32}], "in_r²SCAN": {"bader_charge_without_and_with_the_hole_e": [-0.79, -0.04], "species'_gain_of_bader_electrons_with_the_hole": 0.19, "correction_for_the_hole's_images_already_included_eV": 1.78}}, {"line": "F 1s", "atom": "F3", "which_is": "F in FXe, bonded to Xe", "atoms_like_it_with_itself": 1, "bond_lengths_ang": {"Xe": [2.02]}, "height_over_the_clean_face's_outermost_heavy_atom_ang": 4.2, "doubt": "Its energy was slow to settle, probably as electrons drifted into a level that the hole pulls down. So every functional's value may include some or all of that transfer, and a measured line may be split, or lie higher. The hole draws much of an electron from the slab, although it lies over 4 Å above the surface. That state may be weak in a spectrum, whose main line would then lie higher.", "binding_energy_eV": {"r²SCAN": 688.72, "HSE06": 688.69, "PBEsol": 688.82}, "shifts": [{"from": "free XeF2's F bonded to Xe", "eV": {"r²SCAN": -2.62, "HSE06": -2.53, "PBEsol": -2.64}, "initial-state_part_in_r²SCAN_eV": -0.84, "final-state_part_in_r²SCAN_eV": -1.78}], "in_r²SCAN": {"bader_charge_without_and_with_the_hole_e": [-0.6, 0.02], "species'_gain_of_bader_electrons_with_the_hole": 0.48, "correction_for_the_hole's_images_already_included_eV": 2.11}}, {"line": "In 3d5/2", "atom": "In4", "which_is": "surface In bonded to 5 O, and to F of the species", "atoms_like_it_with_itself": 2, "bond_lengths_ang": {"O": [2.12, 2.14, 2.15, 2.22, 2.29], "species F": [2.21]}, "height_over_the_clean_face's_outermost_heavy_atom_ang": -0.8, "binding_energy_eV": {"r²SCAN": 449.53, "HSE06": 449.55, "PBEsol": 449.45}, "shifts": [{"from": "the substrate's own line", "eV": {"r²SCAN": 0.16, "HSE06": 0.17, "PBEsol": 0.15}, "initial-state_part_in_r²SCAN_eV": -0.01, "final-state_part_in_r²SCAN_eV": 0.17}], "in_r²SCAN": {"bader_charge_without_and_with_the_hole_e": [1.96, 2.4], "range_of_the_like_atoms'_initial-state_shifts_from_this_one_eV": [0.0, 0.33], "correction_for_the_hole's_images_already_included_eV": 1.71}}, {"line": "O 1s", "atom": "O5", "which_is": "surface O bonded to 3 In, and to Xe of the species", "atoms_like_it_with_itself": 1, "bond_lengths_ang": {"In": [2.27, 2.29, 2.33], "species Xe": [2.1]}, "height_over_the_clean_face's_outermost_heavy_atom_ang": 0.1, "binding_energy_eV": {"r²SCAN": 535.92, "HSE06": 535.88, "PBEsol": 536.07}, "shifts": [{"from": "the substrate's own line", "eV": {"r²SCAN": 0.98, "HSE06": 0.98, "PBEsol": 0.96}, "initial-state_part_in_r²SCAN_eV": 0.94, "final-state_part_in_r²SCAN_eV": 0.04}], "in_r²SCAN": {"bader_charge_without_and_with_the_hole_e": [-1.12, -0.75], "correction_for_the_hole's_images_already_included_eV": 1.89}}], "agreement_of_the_functionals": {"shifts_whose_sign_they_agree_on": 4, "shifts_whose_sign_they_disagree_on": 0, "their_mean_span": "0.08 eV, or 5% of the shifts' mean size"}, "clean_face's_top_atoms'_binding_energies_in_r²SCAN_eV": ["O bonded to 3 In, 0.0 Å deep: 534.11", "In bonded to 6 O, 0.8 Å deep: 448.85", "In bonded to 6 O, 1.1 Å deep: 449.18", "In bonded to 5 O, 0.9 Å deep: 449.55", "O bonded to 4 In, 1.8 Å deep: 534.76", "O bonded to 3 In, 0.4 Å deep: 534.51", "O bonded to 3 In, 0.5 Å deep: 534.94"], "structure": {"about": "In Å, with z along the outward normal. The atoms with lines are numbered, and the rest of the species and the slab's nearest atoms follow.", "cell_ang": [[14.324, 0.0, 0.0], [-7.162, 12.405, 0.0], [0.0, 0.0, 23.0]], "atoms": ["Xe1 0.00 0.00 0.00", "F2 -3.08 0.10 -1.88", "F3 0.07 -0.37 1.99", "In4 -1.82 1.51 -3.02", "O5 -0.07 0.38 -2.06", "O -1.83 -0.30 -4.12", "O -3.69 2.12 -3.86", "O -1.83 3.59 -2.47", "O -0.06 2.27 -4.15", "In 1.67 1.43 -3.08", "In -0.14 -1.51 -3.42", "In -3.38 -1.68 -3.35", "O 1.58 -0.46 -4.26", "O -5.21 -0.72 -3.64", "In -5.63 1.46 -3.28", "O -1.69 -2.74 -2.68", "In -3.75 4.26 -3.04", "O 3.30 0.35 -2.20", "In 0.06 4.32 -3.23", "O 1.40 -2.69 -2.54", "O 1.68 3.37 -2.18"]}, "run_times": ["the ground state of a slab in VASP, in PBEsol and then r²SCAN and then HSE06, with its answer to a field (123 atoms): 5,352 s on 16 vCPUs (Intel Xeon).", "a core hole of a slab in VASP, in PBEsol and then r²SCAN and then HSE06, 5 runs (123 atoms): 1,979 to 3,171 s each on 16 vCPUs (AMD EPYC, Intel Xeon)."]}